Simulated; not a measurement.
{"formula": "Mg2Pd4Sn3", "space_group": "C2/m", "property": "Mössbauer parameters", "of": {"nucleus": "119Sn"}, "method": {"name": "r²SCAN", "program": "dft", "known_error": "In our tests its isomer shifts missed 27 measured ones by 0.12 mm/s on average, and its splittings were typically a quarter off, and too large for tin(II)."}, "notes": ["The parameters are for atoms at rest. Velocities are for the γ ray of 23.87 keV. The splitting has the sign of eQVzz, for the excited level's tabulated quadrupole moment Q of −132 mb (Stone, IAEA, INDC(NDS)-0833, 2021). A site's number counts its element's sites in the structure's order.", "The isomer shift is against CaSnO₃ or SnO₂, from the density at the nucleus by a straight line that is fitted to the measured shifts of 27 sites. How well it ranks similar crystals hasn't been tested.", "Spin–orbit coupling is left out, which can move the gradients at and beside Sn. In our tests it moved some heavy elements' by next to nothing, and Bi's in Bi₂Se₃ by over half."], "values": {"sites": {"Sn1": {"isomer_shift_mm_per_s": 1.44, "quadrupole_splitting_mm_per_s": 0.36, "Vzz_1e21_V_per_m2": -4.29, "asymmetry": 0.26, "Vzz_axis": "towards a neighbouring Pd"}, "Sn2": {"isomer_shift_mm_per_s": 1.79, "quadrupole_splitting_mm_per_s": 0.96, "Vzz_1e21_V_per_m2": -11.6, "asymmetry": 0.02, "Vzz_axis": "towards a neighbouring Pd"}}, "mean_isomer_shift_mm_per_s": 1.67}, "structure": {"cell": {"a": 7.924, "b": 4.556, "c": 9.528, "beta": 105.62}, "sites": [["Mg", "4i", 0.4008, 0, 0.1998], ["Pd", "4i", 0.1011, 0, 0.3023], ["Pd", "4i", 0.2957, 0, 0.8918], ["Sn", "2a", 0, 0, 0], ["Sn", "4i", 0.1988, 0, 0.5969]], "relaxed_in": "r²SCAN", "starting_structure": "a calculated one from the Alexandria database"}, "ground_state": {"method": "r²SCAN", "program": "dft", "energy_above_hull_meV_per_atom": 22, "magnetic_order": "none"}, "notes_on_the_results": {"notes": ["By Löwdin's projections, Sn1's valence shell holds 1.43 s and 3.30 p electrons, of which the p orbital along the axis of Vzz holds 1.11 electrons, and the two across it 1.09 each on average; Sn2's valence shell holds 1.46 s and 2.89 p electrons, of which the p orbital along the axis of Vzz holds 1.05 electrons, and the two across it 0.92 each on average. These counts move charge from anions to cations, so they compare only between sites with like neighbours, and to about 0.03 electron. In our tests an imbalance of under 0.2 electron followed the gradient poorly. In a few test crystals an s electron was worth about +3.6 mm/s of shift, and a p electron −0.4.", "The remaining notes are on the crystal's structure and ground state.", "The crystal's structure is within 0.1 Å of space group R-3m."]}, "run_times": {"this_property": ["r²SCAN single point with electric field gradients, 2 runs (9 atoms): 12 s (1,152 k-points) and 34 s (2,592 k-points) on 16 vCPUs (AMD EPYC).", "r²SCAN single point (9 atoms, 576 k-points): 17 s on 16 vCPUs (AMD EPYC).", "Together these used 17 vCPU-minutes."]}}